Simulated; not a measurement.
{"formula": "Ba3InTi2O9", "space_group": "P-3m1", "property": "band gap", "method": {"name": "HSE06, without phonons or spin–orbit coupling", "program": "dft", "known_error": "In our tests HSE06 and r²SCAN disagreed on which magnets are half-metals, as on Co₂MnSi and Co₂FeSi, and we have no test of one spin's gap against measurement."}, "notes": ["HSE06 exaggerates a metal's splitting of the spins, and can make a half-metal of one that really has no such gap, or no moments.", "The calculation keeps the crystal's symmetry, so it could miss a gap that needs orbitals or charges to order, or atoms to pair.", "The remaining notes are on the crystal's structure and ground state.", "r²SCAN can give a metal moments that are too large, or that the real one lacks, and can choose the wrong order."], "caution": "The crystal's structure or ground state is in some doubt; see the notes after the results.", "values": {"band_gap_eV": 0.0, "gap_of_one_spin_eV": 4.7, "sizes_of_the_largest_moments_within_atomic_spheres_μB": {"O": 0.27}}, "structure": {"cell": {"a": 5.768, "c": 7.094}, "sites": [["Ba", "1a", 0, 0, 0], ["Ba", "2d", "1/3", "2/3", 0.328], ["In", "1b", 0, 0, 0.5], ["Ti", "2d", "1/3", "2/3", 0.8251], ["O", "3e", 0.5, 0, 0], ["O", "6i", 0.1742, 0.8258, 0.6789]], "relaxed_in": "r²SCAN", "starting_structure": "a calculated one from the Alexandria database"}, "ground_state": {"method": "r²SCAN", "program": "dft", "energy_above_hull_meV_per_atom": 28, "band_gap_eV": 0.0, "magnetic_order": "ferromagnetic", "kind_of_order_is_decided_in_this_method": false}, "notes_on_the_results": {"notes": ["It is a half-metal in HSE06: the majority spin has a gap of 4.70 eV, with the Fermi level about 0.4 eV above the gap's lower edge.", "In r²SCAN it is a half-metal too.", "The remaining notes are on the crystal's structure and ground state.", "The magnetic order is undecided, since the lowest states are too close to rank with confidence.", "The ground state's Fermi level lies about 0.3 eV below a gap of about 3.1 eV, with 1 hole between them for every 15 atoms. The crystal's carriers and moments are those of holes in its anions' p bands. A functional without exact exchange spreads such holes too far, and so can a hybrid on the same symmetric structure. A real crystal would probably trap them, on single anions or in bonds between two, and not be a magnetic metal."]}, "run_times": {"this_property": ["HSE06 single point with band energies (15 atoms, 100 k-points, bands at 7 k-points, spin-polarised): 1.7 min on 16 vCPUs (AMD EPYC).", "PBEsol+U single point (15 atoms, 18 k-points, spin-polarised): 7 s on 4 vCPUs (AMD EPYC).", "HSE06 single point (15 atoms, 100 k-points, spin-polarised): 67 s on 16 vCPUs (AMD EPYC).", "Together these used 45 vCPU-minutes."]}}